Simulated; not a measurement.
{"material": "Ni₄B₃ on 4H-SiC(000-1)", "family": "contacts to silicon carbide", "design": {"semiconductor": "4H-SiC", "face": "(000-1)", "contact": "Ni4B3"}, "name": "Ni₄B₃ on 4H-SiC(000-1)", "semiconductor": "4H-SiC", "semiconductor_face": "(000-1)", "contact": "Ni4B3", "contact_structure": "relaxed from COD 1510942", "contact_space_group": "C2/c", "spin": "none, so any magnetic order is left out", "terminating_element": null, "segregated_element": null, "method": "Periodic cells of alternating semiconductor and contact, each with two interfaces and its own orientation of the contact, which takes the strain. The learned potential PET-MAD chose each cell's endings and arrangement. Our DFT code then relaxed all but the semiconductor's middle in r²SCAN (PAW, 480 eV). A barrier joins r²SCAN's Fermi level to the bulk's HSE06 band edges through the electrostatic potential in that middle, with spin–orbit coupling in the valence edge. It is the named face's, and the interface energy is the mean of that face's and the opposite one's. The interface energy is against the bulk semiconductor and the strained contact, whose strain energy is the learned potential's, at the chemical potentials given, which are in the middle of any range that is left free, and against the pure element for any added atoms. That with no reservoir has each cell at the potentials that favour it least, of those that the two crystals allow. A relaxation has settled once its forces are under 0.12 eV/Å and the next step promises under 0.03 eV, or once they are under 0.35 eV/Å and two steps have gained under 0.03 eV.", "check_against_measurements": {"summary": "This method failed its comparison with measurements on such contacts. Against 8 published barriers of cleanly laid or reacted contacts on bare 6H-SiC, it was 0.39 eV off (root mean square), and 0.18 eV too high on average. Seven more, on oxygen-covered 3C-SiC, were 0.71 eV too low. Over all 15, the difference between two contacts was 0.51 eV off, which is worse than the 0.41 eV of predicting none, and had the right sign in only 12 of 23 pairs that differ by 0.2 eV or more. Most compounds, and interface energies, are unchecked. The calculated gaps are 0.11 to 0.14 eV under the measured ones in Hara's thesis (Kyoto University). So these values are this method's, and aren't known to be a real contact's.", "properties": {}}, "notes": ["with one cell, the barrier is that of the arrangement found, and another search could give a different one", "on this polar face the barrier is rough, as the potential's slope in the semiconductor's middle is followed in a straight line to the face", "every interface is clean and at 0 K; the search lets the outer 3 to 4 Å of each crystal mix, which for a reactive metal can take up most or all of the contact, as that may be only 11 Å thick", "the search is short and can miss the lowest arrangement, and the barriers have no image lowering or band bending", "the k-mesh is shifted to leave out the zone's centre, so states at a band's very edge aren't sampled; a negative barrier means that the Fermi level lies in the band, and its size is rough", "VASP supplied the band edges' small steps from the k-mesh to the true extrema, and the spin–orbit shift", "the search could add or remove outer atoms, so the element that meets the contact needn't be the one that usually ends this face"], "electron_barrier_eV": 1.09, "hole_barrier_eV": 2.04, "hse06_band_gap_eV": 3.14, "interface_energy_J_per_m2": 1.62, "interface_energy_with_no_reservoir_J_per_m2": 2.14, "values_are": "means over the cells", "cells_without_a_result": 0, "barrier_standard_error_eV": 0.27, "barrier_standard_error_is": "from the 0.27 eV by which such a contact's cells usually scatter", "chemical_potentials_against_the_elements_eV": {"Si": -0.36, "C": -0.36, "Ni": -0.24, "B": -0.33}, "cells": [{"contact_face": "(110)", "contact_strains_percent": [4.9, 2.1], "area_angstrom2": 65.5, "formula": "C72B45Ni66Si80", "electron_barrier_eV": 1.09, "hole_barrier_eV": 2.04, "interface_energy_J_per_m2": 1.62, "rough_electron_barrier_at_the_opposite_face_eV": 1.68, "k_mesh": [4, 4, 1], "largest_force_eV_per_angstrom": 0.083, "relaxation_settled": true, "thickest_mixed_layer_angstrom": 0.0, "contact_atoms": 111, "contact_atoms_over_3.6_angstrom_from_the_semiconductors": 75, "structure_from_the_learned_potential": {"lattice_angstrom": [[6.152, 5.327, 0.0], [-6.152, 5.327, 0.0], [0.017, 2.297, 39.48]], "species": ["Ni", "Ni", "B", "Ni", "Ni", "B", "Ni", "Ni", "Ni", "Ni", "B", "B", "B", "B", "B", "B", "B", "B", "Ni", "Ni", "Ni", "B", "Ni", "Ni", "Ni", "Ni", "B", "Ni", "Ni", "Si", "Si", "Si", "Si", "Si", "Si", "Si", "Si", "C", "C", "C", "C", "C", "C", "C", "C", "Si", "Si", "Si", "Si", "Si", "Si", "Si", "Si", "C", "C", "C", "C", "C", "C", "C", "C", "Si", "Si", "Si", "Si", "Si", "Si", "Si", "Si", "C", "C", "C", "C", "C", "C", "C", "C", "Si", "Si", "Si", "Si", "Si", "Si", "Si", "Si", "C", "C", "C", "C", "C", "C", "C", "C", "Si", "Si", "Si", "Si", "Si", "Si", "Si", "Si", "C", "C", "C", "C", "C", "C", "C", "C", "Si", "Si", "Si", "Si", "Si", "Si", "Si", "Si", "C", "C", "C", "C", "C", "C", "C", "C", "Si", "Si", "Si", "Si", "Si", "Si", "Si", "Si", "C", "C", "C", "C", "C", "C", "C", "C", "Si", "Si", "Si", "Si", "Si", "Si", "Si", "Si", "C", "C", "C", "C", "C", "C", "C", "C", "Si", "Si", "Si", "Si", "Si", "Si", "Si", "Si", "C", "C", "C", "C", "C", "C", "C", "C", "Si", "Si", "Si", "Si", "Si", "Si", "Si", "Si", "Ni", "Ni", "Ni", "Ni", "Ni", "Ni", "Ni", "B", "Ni", "Ni", "B", "B", "B", "B", "B", "Ni", "B", "Ni", "Ni", "Ni", "Ni", "Ni", "B", "B", "Ni", "Ni", "Ni", "Ni", "B", "B", "Ni", "Ni", "Ni", "Ni", "Ni", "Ni", "B", "B", "B", "B", "B", "B", "B", "B", "Ni", "Ni", "Ni", "Ni", "Ni", "Ni", "B", "B", "Ni", "Ni", "Ni", "Ni", "B", "B", "Ni", "Ni", "Ni", "Ni", "Ni", "Ni", "B", "B", "B", "B", "B", "B", "B", "B", "Ni", "Ni", "Ni", "Ni", "Ni", "Ni", "B", "B", "Ni", "Ni"], "cartesian_positions_angstrom": [[0.362, 9.364, -14.949], [3.557, 6.634, -14.928], [-0.987, 7.747, -14.731], [-2.511, 4.395, -14.746], [0.508, 1.684, -14.711], [2.017, 5.096, -14.6], [0.084, 4.326, -14.641], [3.826, 4.06, -14.355], [1.008, 6.965, -14.34], [-2.894, 6.976, -14.279], [-4.388, 5.386, -14.255], [-1.251, 2.806, -14.212], [1.793, 3.27, -13.897], [-0.987, 6.064, -13.835], [1.542, 9.005, -13.279], [-1.337, 1.237, -13.201], [-1.306, 4.464, -12.977], [1.781, 1.627, -12.896], [-0.499, 8.392, -12.831], [2.94, 5.793, -12.747], [-5.827, 5.451, -12.714], [4.627, 4.805, -12.676], [-2.541, 2.827, -12.648], [-3.356, 5.131, -12.622], [0.608, 5.344, -12.563], [0.048, 2.718, -12.524], [1.584, 7.427, -12.39], [2.8, 3.325, -12.138], [-1.498, 6.321, -11.901], [3.047, 5.384, -10.468], [-6.14, 5.331, -10.433], [-1.533, 2.662, -10.434], [1.552, 7.934, -10.407], [-1.49, 8.036, -10.422], [1.478, 2.636, -10.388], [-3.12, 5.322, -10.384], [0.057, 5.338, -10.356], [3.072, 3.57, -9.863], [4.617, 6.217, -9.795], [0.034, 8.89, -9.776], [-1.537, 6.23, -9.77], [-3.076, 3.54, -9.767], [-0.016, 3.562, -9.746], [-4.631, 6.225, -9.729], [1.556, 6.211, -9.671], [3.07, 3.556, -7.91], [4.611, 6.22, -7.894], [0.01, 8.883, -7.881], [-1.536, 6.228, -7.88], [-3.072, 3.55, -7.872], [-4.622, 6.218, -7.856], [-0.008, 3.554, -7.853], [1.548, 6.217, -7.828], [4.608, 4.44, -7.278], [-3.076, 7.115, -7.268], [-1.542, 4.453, -7.252], [1.542, 4.43, -7.247], [-4.611, 4.44, -7.246], [-0.009, 1.777, -7.244], [-0.002, 7.11, -7.244], [3.086, 7.108, -7.234], [-0.004, 1.776, -5.352], [1.542, 4.435, -5.351], [-4.613, 4.44, -5.352], [-3.075, 7.109, -5.361], [4.611, 4.441, -5.366], [3.082, 7.106, -5.347], [-1.539, 4.446, -5.354], [-0.003, 7.107, -5.351], [-4.613, 6.218, -4.725], [3.079, 3.552, -4.722], [-3.074, 3.554, -4.718], [-1.541, 6.219, -4.722], [-0.003, 8.883, -4.724], [4.615, 6.212, -4.72], [-0.002, 3.553, -4.722], [1.538, 6.216, -4.723], [-4.614, 6.215, -2.832], [3.076, 3.552, -2.832], [-3.076, 3.552, -2.832], [-1.538, 6.215, -2.832], [0.0, 8.879, -2.832], [4.614, 6.215, -2.832], [0.0, 3.552, -2.832], [1.538, 6.215, -2.832], [-3.076, 5.327, -2.209], [-1.538, 7.991, -2.209], [-1.538, 2.664, -2.209], [0.0, 5.327, -2.209], [1.538, 7.991, -2.209], [0.0, 0.0, -2.209], [1.538, 2.664, -2.209], [3.076, 5.327, -2.209], [-3.076, 5.327, -0.315], [-1.538, 7.991, -0.315], [-1.538, 2.664, -0.315], [0.0, 5.327, -0.315], [1.538, 7.991, -0.315], [0.0, 0.0, -0.315], [1.538, 2.664, -0.315], [3.076, 5.327, -0.315], [-4.614, 6.215, 0.315], [3.076, 3.552, 0.315], [-3.076, 3.552, 0.315], [-1.538, 6.215, 0.315], [0.0, 8.879, 0.315], [4.614, 6.215, 0.315], [0.0, 3.552, 0.315], [1.538, 6.215, 0.315], [-4.614, 6.215, 2.203], [3.076, 3.552, 2.203], [-3.076, 3.552, 2.203], [-1.538, 6.215, 2.203], [0.0, 8.879, 2.203], [4.614, 6.215, 2.203], [0.0, 3.552, 2.203], [1.538, 6.215, 2.203], [0.0, 1.776, 2.826], [1.538, 4.44, 2.826], [-4.614, 4.44, 2.826], [-3.076, 7.103, 2.826], [4.614, 4.44, 2.826], [3.076, 7.103, 2.826], [-1.538, 4.44, 2.826], [0.0, 7.103, 2.826], [0.001, 1.776, 4.723], [1.533, 4.439, 4.719], [-4.61, 4.439, 4.718], [-3.074, 7.104, 4.716], [4.614, 4.442, 4.718], [3.076, 7.102, 4.723], [-1.54, 4.434, 4.72], [-0.001, 7.101, 4.716], [-4.609, 6.216, 5.353], [3.071, 3.555, 5.346], [-3.076, 3.548, 5.363], [-1.539, 6.207, 5.348], [0.003, 8.878, 5.342], [4.615, 6.218, 5.363], [-0.004, 3.55, 5.364], [1.535, 6.213, 5.355], [0.006, 8.873, 7.218], [3.068, 3.557, 7.223], [-1.54, 6.204, 7.228], [-4.607, 6.216, 7.235], [1.536, 6.211, 7.239], [4.619, 6.22, 7.251], [-0.009, 3.554, 7.253], [-3.075, 3.544, 7.253], [-1.544, 7.988, 7.812], [-6.138, 5.32, 7.854], [1.536, 7.98, 7.872], [1.531, 2.669, 7.872], [3.078, 5.331, 7.873], [-3.076, 5.319, 7.88], [-0.001, 5.329, 7.889], [-1.54, 2.665, 7.919], [-1.548, 7.983, 9.669], [-6.111, 5.302, 9.733], [1.532, 2.682, 9.757], [1.521, 7.964, 9.76], [3.089, 5.33, 9.759], [-3.075, 5.318, 9.775], [-0.01, 5.344, 9.787], [-1.549, 2.662, 9.831], [-0.026, 8.846, 10.336], [3.09, 3.552, 10.337], [4.669, 6.178, 10.373], [-1.56, 6.238, 10.374], [-4.592, 6.242, 10.387], [-3.126, 3.537, 10.442], [-0.011, 3.577, 10.449], [1.545, 6.198, 10.435], [3.331, 3.518, 12.195], [-0.328, 8.657, 12.212], [4.953, 5.975, 12.21], [-1.605, 6.574, 12.252], [-4.496, 6.347, 12.276], [0.118, 3.698, 12.33], [-3.42, 3.466, 12.335], [1.613, 6.159, 12.348], [-5.489, 4.823, 13.435], [3.468, 7.029, 13.436], [-2.84, 5.168, 13.543], [1.842, 4.355, 13.604], [-0.06, 1.95, 13.638], [-0.331, 5.431, 13.717], [1.088, 7.802, 13.799], [-1.575, 3.521, 13.813], [4.3, 4.702, 13.904], [-3.331, 7.458, 13.899], [-1.824, 6.618, 15.017], [4.458, 6.706, 15.113], [1.281, 9.442, 15.177], [-1.695, 4.786, 15.265], [1.318, 2.066, 15.3], [-3.004, 3.184, 15.423], [0.987, 4.571, 15.41], [2.382, 6.064, 15.488], [-0.756, 8.487, 15.494], [0.041, 0.401, 15.639], [-0.442, 3.108, 15.78], [-3.591, 5.756, 15.806], [1.212, 7.759, 15.901], [4.25, 5.039, 15.906], [2.758, 3.557, 15.932], [-0.163, 6.134, 16.052], [1.296, 9.4, 17.16], [4.34, 6.762, 17.126], [-0.119, 7.816, 17.348], [2.96, 5.156, 17.316], [1.288, 1.918, 17.322], [-1.81, 4.549, 17.325], [-2.096, 7.128, 17.447], [0.972, 4.458, 17.499], [4.827, 4.233, 17.697], [1.741, 6.901, 17.726], [-3.561, 5.599, 17.838], [-0.499, 2.92, 17.844], [2.752, 3.429, 18.061], [-0.365, 6.116, 18.153], [-3.636, 3.947, 18.781], [-0.58, 1.27, 18.745], [-3.551, 7.148, 18.973], [-0.498, 4.474, 18.994], [0.42, 8.439, 19.23], [3.49, 5.775, 19.212], [-4.992, 5.572, 19.267], [-1.928, 2.9, 19.278], [-2.279, 5.516, 19.518], [0.789, 2.846, 19.516], [5.375, 4.847, 19.589], [2.295, 7.505, 19.605], [-2.215, 8.59, 19.754], [0.855, 5.924, 19.785], [-3.751, 3.853, 20.837], [-0.668, 1.188, 20.808], [0.979, 7.593, 21.05], [4.052, 4.932, 21.024], [-3.676, 6.978, 21.033], [-0.602, 4.312, 21.034], [-0.962, 6.903, 21.334], [2.116, 4.231, 21.32], [-0.226, 9.336, 21.421], [2.848, 6.671, 21.432], [-2.408, 5.328, 21.555], [0.68, 2.666, 21.547], [-2.295, 8.528, 21.84], [0.778, 5.857, 21.869], [-2.564, 3.669, 22.489], [0.538, 1.022, 22.455], [-2.42, 6.882, 22.734], [0.648, 4.202, 22.735], [1.532, 8.196, 22.963], [4.606, 5.55, 22.92], [-3.875, 5.32, 22.992], [-0.807, 2.649, 22.946], [-1.16, 5.199, 23.227], [1.955, 2.568, 23.245], [0.336, 9.966, 23.299], [3.397, 7.258, 23.333], [-1.104, 8.411, 23.524], [1.988, 5.652, 23.521]]}, "structure_relaxed_in_r2scan": {"lattice_angstrom": [[6.152, 5.327, 0.0], [-6.152, 5.327, 0.0], [-0.027, 2.316, 39.464]], "species": ["Ni", "Ni", "B", "Ni", "Ni", "B", "Ni", "Ni", "Ni", "Ni", "B", "B", "B", "B", "B", "B", "B", "B", "Ni", "Ni", "Ni", "B", "Ni", "Ni", "Ni", "Ni", "B", "Ni", "Ni", "Si", "Si", "Si", "Si", "Si", "Si", "Si", "Si", "C", "C", "C", "C", "C", "C", "C", "C", "Si", "Si", "Si", "Si", "Si", "Si", "Si", "Si", "C", "C", "C", "C", "C", "C", "C", "C", "Si", "Si", "Si", "Si", "Si", "Si", "Si", "Si", "C", "C", "C", "C", "C", "C", "C", "C", "Si", "Si", "Si", "Si", "Si", "Si", "Si", "Si", "C", "C", "C", "C", "C", "C", "C", "C", "Si", "Si", "Si", "Si", "Si", "Si", "Si", "Si", "C", "C", "C", "C", "C", "C", "C", "C", "Si", "Si", "Si", "Si", "Si", "Si", "Si", "Si", "C", "C", "C", "C", "C", "C", "C", "C", "Si", "Si", "Si", "Si", "Si", "Si", "Si", "Si", "C", "C", "C", "C", "C", "C", "C", "C", "Si", "Si", "Si", "Si", "Si", "Si", "Si", "Si", "C", "C", "C", "C", "C", "C", "C", "C", "Si", "Si", "Si", "Si", "Si", "Si", "Si", "Si", "C", "C", "C", "C", "C", "C", "C", "C", "Si", "Si", "Si", "Si", "Si", "Si", "Si", "Si", "Ni", "Ni", "Ni", "Ni", "Ni", "Ni", "Ni", "B", "Ni", "Ni", "B", "B", "B", "B", "B", "Ni", "B", "Ni", "Ni", "Ni", "Ni", "Ni", "B", "B", "Ni", "Ni", "Ni", "Ni", "B", "B", "Ni", "Ni", "Ni", "Ni", "Ni", "Ni", "B", "B", "B", "B", "B", "B", "B", "B", "Ni", "Ni", "Ni", "Ni", "Ni", "Ni", "B", "B", "Ni", "Ni", "Ni", "Ni", "B", "B", "Ni", "Ni", "Ni", "Ni", "Ni", "Ni", "B", "B", "B", "B", "B", "B", "B", "B", "Ni", "Ni", "Ni", "Ni", "Ni", "Ni", "B", "B", "Ni", "Ni"], "cartesian_positions_angstrom": [[0.383, 9.336, -14.951], [3.599, 6.618, -14.914], [-0.962, 7.738, -14.715], [-2.473, 4.38, -14.72], [0.585, 1.696, -14.698], [2.065, 5.078, -14.624], [0.106, 4.313, -14.636], [3.837, 4.024, -14.327], [1.025, 6.924, -14.328], [-2.881, 6.947, -14.277], [-4.37, 5.348, -14.226], [-1.201, 2.771, -14.222], [1.836, 3.257, -13.876], [-0.939, 6.06, -13.826], [1.581, 9.014, -13.284], [-1.321, 1.229, -13.156], [-1.289, 4.453, -12.932], [1.803, 1.591, -12.861], [-0.472, 8.391, -12.84], [2.936, 5.791, -12.762], [-5.827, 5.442, -12.713], [4.632, 4.803, -12.667], [-2.507, 2.812, -12.686], [-3.34, 5.103, -12.589], [0.595, 5.34, -12.548], [0.089, 2.722, -12.556], [1.605, 7.452, -12.389], [2.833, 3.312, -12.107], [-1.521, 6.359, -11.91], [3.035, 5.396, -10.469], [-6.147, 5.34, -10.44], [-1.556, 2.671, -10.468], [1.522, 7.941, -10.413], [-1.5, 8.04, -10.397], [1.459, 2.641, -10.397], [-3.136, 5.327, -10.369], [0.036, 5.337, -10.364], [3.058, 3.58, -9.854], [4.608, 6.224, -9.8], [0.02, 8.9, -9.758], [-1.554, 6.229, -9.77], [-3.1, 3.543, -9.766], [-0.04, 3.568, -9.743], [-4.641, 6.234, -9.72], [1.536, 6.217, -9.676], [3.064, 3.56, -7.91], [4.606, 6.224, -7.905], [0.003, 8.887, -7.876], [-1.545, 6.23, -7.88], [-3.086, 3.55, -7.878], [-4.63, 6.226, -7.857], [-0.02, 3.557, -7.861], [1.538, 6.218, -7.836], [4.602, 4.444, -7.272], [-3.081, 7.119, -7.26], [-1.553, 4.454, -7.248], [1.533, 4.432, -7.244], [-4.617, 4.447, -7.238], [-0.017, 1.781, -7.237], [-0.01, 7.11, -7.239], [3.08, 7.108, -7.232], [-0.009, 1.779, -5.352], [1.537, 4.435, -5.353], [-4.616, 4.442, -5.352], [-3.077, 7.112, -5.359], [4.607, 4.443, -5.366], [3.078, 7.107, -5.35], [-1.545, 4.446, -5.354], [-0.006, 7.107, -5.352], [-4.615, 6.221, -4.721], [3.075, 3.554, -4.718], [-3.078, 3.555, -4.714], [-1.543, 6.22, -4.718], [-0.005, 8.883, -4.72], [4.611, 6.214, -4.716], [-0.006, 3.556, -4.718], [1.535, 6.216, -4.72], [-4.614, 6.215, -2.832], [3.076, 3.552, -2.832], [-3.076, 3.552, -2.832], [-1.538, 6.215, -2.832], [0.0, 8.879, -2.832], [4.614, 6.215, -2.832], [0.0, 3.552, -2.832], [1.538, 6.215, -2.832], [-3.076, 5.327, -2.209], [-1.538, 7.991, -2.209], [-1.538, 2.664, -2.209], [0.0, 5.327, -2.209], [1.538, 7.991, -2.209], [0.0, 0.0, -2.209], [1.538, 2.664, -2.209], [3.076, 5.327, -2.209], [-3.076, 5.327, -0.315], [-1.538, 7.991, -0.315], [-1.538, 2.664, -0.315], [0.0, 5.327, -0.315], [1.538, 7.991, -0.315], [0.0, 0.0, -0.315], [1.538, 2.664, -0.315], [3.076, 5.327, -0.315], [-4.614, 6.215, 0.315], [3.076, 3.552, 0.315], [-3.076, 3.552, 0.315], [-1.538, 6.215, 0.315], [0.0, 8.879, 0.315], [4.614, 6.215, 0.315], [0.0, 3.552, 0.315], [1.538, 6.215, 0.315], [-4.614, 6.215, 2.203], [3.076, 3.552, 2.203], [-3.076, 3.552, 2.203], [-1.538, 6.215, 2.203], [0.0, 8.879, 2.203], [4.614, 6.215, 2.203], [0.0, 3.552, 2.203], [1.538, 6.215, 2.203], [0.0, 1.776, 2.826], [1.538, 4.44, 2.826], [-4.614, 4.44, 2.826], [-3.076, 7.103, 2.826], [4.614, 4.44, 2.826], [3.076, 7.103, 2.826], [-1.538, 4.44, 2.826], [0.0, 7.103, 2.826], [0.002, 1.779, 4.723], [1.535, 4.44, 4.719], [-4.608, 4.441, 4.719], [-3.073, 7.105, 4.717], [4.616, 4.445, 4.72], [3.078, 7.104, 4.723], [-1.538, 4.437, 4.719], [0.002, 7.102, 4.717], [-4.608, 6.219, 5.352], [3.074, 3.558, 5.345], [-3.072, 3.55, 5.361], [-1.536, 6.211, 5.347], [0.005, 8.881, 5.341], [4.618, 6.221, 5.364], [-0.003, 3.553, 5.362], [1.539, 6.214, 5.354], [0.011, 8.88, 7.22], [3.074, 3.562, 7.226], [-1.534, 6.209, 7.231], [-4.602, 6.22, 7.238], [1.542, 6.216, 7.242], [4.624, 6.227, 7.257], [-0.004, 3.558, 7.255], [-3.072, 3.549, 7.255], [-1.537, 7.994, 7.806], [-6.132, 5.327, 7.852], [1.538, 7.986, 7.868], [1.538, 2.676, 7.868], [3.084, 5.336, 7.872], [-3.07, 5.324, 7.872], [0.006, 5.333, 7.879], [-1.535, 2.674, 7.918], [-1.534, 7.994, 9.667], [-6.109, 5.314, 9.736], [1.546, 2.691, 9.76], [1.524, 7.976, 9.764], [3.094, 5.335, 9.767], [-3.064, 5.325, 9.774], [0.004, 5.345, 9.784], [-1.54, 2.675, 9.843], [-0.021, 8.863, 10.344], [3.109, 3.558, 10.342], [4.673, 6.191, 10.373], [-1.541, 6.246, 10.354], [-4.58, 6.248, 10.377], [-3.124, 3.544, 10.442], [0.009, 3.585, 10.456], [1.549, 6.208, 10.425], [3.321, 3.49, 12.207], [-0.328, 8.704, 12.227], [4.91, 6.035, 12.207], [-1.573, 6.574, 12.224], [-4.469, 6.323, 12.247], [0.178, 3.693, 12.346], [-3.42, 3.494, 12.34], [1.598, 6.156, 12.331], [-5.45, 4.855, 13.458], [3.433, 7.036, 13.448], [-2.759, 5.185, 13.511], [1.892, 4.387, 13.615], [-0.062, 1.932, 13.637], [-0.292, 5.454, 13.684], [1.093, 7.82, 13.769], [-1.558, 3.493, 13.854], [4.359, 4.699, 13.865], [-3.406, 7.427, 13.888], [-1.848, 6.61, 15.003], [4.441, 6.743, 15.133], [1.246, 9.414, 15.198], [-1.672, 4.771, 15.252], [1.297, 1.998, 15.314], [-3.031, 3.19, 15.423], [0.972, 4.586, 15.403], [2.375, 6.07, 15.499], [-0.764, 8.464, 15.492], [0.004, 0.364, 15.658], [-0.427, 3.07, 15.783], [-3.604, 5.705, 15.782], [1.195, 7.744, 15.922], [4.211, 5.036, 15.893], [2.722, 3.547, 15.935], [-0.182, 6.131, 16.057], [1.281, 9.39, 17.175], [4.322, 6.766, 17.144], [-0.139, 7.816, 17.365], [2.949, 5.151, 17.319], [1.297, 1.897, 17.313], [-1.799, 4.528, 17.309], [-2.115, 7.111, 17.433], [0.959, 4.463, 17.498], [4.806, 4.221, 17.678], [1.718, 6.882, 17.729], [-3.574, 5.593, 17.828], [-0.501, 2.91, 17.835], [2.75, 3.406, 18.046], [-0.375, 6.085, 18.131], [-3.658, 3.956, 18.797], [-0.601, 1.275, 18.754], [-3.56, 7.144, 18.978], [-0.51, 4.458, 19.003], [0.436, 8.441, 19.242], [3.497, 5.768, 19.222], [-4.996, 5.567, 19.289], [-1.936, 2.889, 19.296], [-2.298, 5.498, 19.502], [0.774, 2.836, 19.507], [5.374, 4.838, 19.576], [2.292, 7.487, 19.601], [-2.217, 8.587, 19.748], [0.841, 5.922, 19.781], [-3.754, 3.856, 20.832], [-0.676, 1.189, 20.812], [0.98, 7.596, 21.052], [4.054, 4.936, 21.026], [-3.647, 6.988, 21.037], [-0.587, 4.317, 21.033], [-0.967, 6.896, 21.33], [2.117, 4.22, 21.308], [-0.246, 9.326, 21.419], [2.83, 6.659, 21.426], [-2.412, 5.324, 21.543], [0.686, 2.664, 21.534], [-2.272, 8.513, 21.825], [0.79, 5.84, 21.851], [-2.58, 3.675, 22.498], [0.512, 1.028, 22.462], [-2.426, 6.875, 22.752], [0.641, 4.199, 22.742], [1.544, 8.202, 22.953], [4.611, 5.552, 22.924], [-3.893, 5.322, 22.99], [-0.803, 2.657, 22.944], [-1.194, 5.185, 23.213], [1.915, 2.548, 23.244], [0.332, 9.948, 23.286], [3.401, 7.254, 23.336], [-1.107, 8.412, 23.532], [1.977, 5.664, 23.511]]}}], "notes_on_the_results": {"notes": ["the search could add or remove atoms at the chemical potentials given, as if from a reservoir, and the interface energy includes what that gained; had the two crystals been their only source, with pure elements left over, the same cells would give 2.14 J/m², or less if those elements reacted in turn"]}, "run_times": ["structure search with the learned potential PET-MAD, 3 runs (238 to 267 atoms): 1,368 to 1,998 s each on 16 vCPUs (AMD EPYC).", "r²SCAN relaxation in our DFT code (263 atoms): 168 s on 16 vCPUs (AMD EPYC).", "r²SCAN single point in our DFT code (263 atoms): 3,040 s on 16 vCPUs (AMD EPYC)."]}